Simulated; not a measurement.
{"formula": "CaPd3P", "space_group": "Aea2", "property": "surface energy and work function", "of": {"face": "(1 0 0)", "terminations": ["Pd, with 2 Ca at 0.39 Å beneath it as cut", "P, with 2 Pd at 0.22 Å beneath it as cut"]}, "method": {"name": "r²SCAN on a slab", "program": "dft", "known_error": "In our r²SCAN tests, work functions were 0.2 eV too low on average and up to 0.7 (37 faces of 16 crystals), and five elements' mean surface energies within 21% of measurement; compounds' are untested."}, "notes": ["The surface stress is rough: in our test on one face of a metal, it went from 0.8 to 1.9 N/m with the mesh and the thickness.", "The cut breaks 20.0 Ca–Pd (2.98 to 3.43 Å), 15.0 Pd–Pd (2.83 to 3.07 Å), 5.0 Ca–P (3.04 to 3.21 Å) and 5.0 Pd–P (2.30 to 2.36 Å) bonds per nm², for the two new faces together.", "The slab's two sides differ, so its energy and stress are their means, and any pair of numbers is in the order of the terminations.", "The slab is bare and stoichiometric. A learned potential (PET-OMat) chose its cut and starting positions, from which r²SCAN relaxed it, with its middle held. A reconstruction may have been missed, and no other thickness was tried."], "values": {"mean_surface_energy_J_per_m2": 1.36, "work_function_eV": [3.37, 5.28], "mean_tensile_surface_stress_averaged_over_directions_N_per_m": 0.5, "outer_atoms_move_out_from_slab_middle_A": [{"Pd": -0.03}, {"P": 0.0}]}, "structure": {"cell": {"a": 8.895, "b": 9.136, "c": 8.773}, "sites": [["Ca", "4a", 0, 0, 0], ["Ca", "4a", 0, 0, 0.449], ["Pd", "8b", 0.0434, 0.219, 0.7096], ["Pd", "8b", 0.2161, 0.2524, 0.9809], ["Pd", "8b", 0.2221, 0.4497, 0.2298], ["P", "8b", 0.1946, 0.1865, 0.2399]], "relaxed_in": "r²SCAN", "starting_structure": "a calculated one from the Open Quantum Materials Database", "slab": {"atoms": 40, "thickness_A": 17.8, "surface_cell": {"a": 6.33, "b": 6.33, "gamma": 92.3}}}, "ground_state": {"method": "r²SCAN", "program": "dft", "energy_above_hull_meV_per_atom": 0, "magnetic_order": "none"}, "notes_on_the_results": {"notes": ["Another cut of this face gives 1.36 J/m²."]}, "run_times": {"this_property": ["The learned potential PET-OMat, first guess at the structure, which DFT may not use (20 atoms): 8 s on 4 vCPUs (AMD EPYC).", "The learned potential PET-OMat, screening and relaxations of candidate slabs, 3 runs (at most 112 atoms): from 1.7 min (1 face) to 3.4 min (12 faces) on 16 vCPUs, summing to 7.3 min.", "r²SCAN relaxation in a fixed cell, 6 runs (cell with vacuum): from 80 s (40 atoms, 30 k-points, 6 steps) to 5.3 min (80 atoms, 20 k-points, 6 steps) on 16 vCPUs, summing to 18 min.", "r²SCAN single point, 10 runs: from 29 s (20 atoms, 648 k-points) to 5.3 min (80 atoms, 42 k-points, cell with vacuum) on 16 vCPUs, summing to 23 min.", "Together these used 13 vCPU-hours.", "These runs were for 6 cuts of its faces together."]}}